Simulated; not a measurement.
{"formula": "Ca2Au3InAl4", "space_group": "P-4m2", "property": "optical response and colour of a metal", "method": {"name": "r²SCAN", "program": "dft", "known_error": "In our tests on 21 metals, its reflectance near 633 nm missed the measured one by 4 percentage points in the median, but by 19 to 28 in copper, TiN and AuAl₂, and in an earlier test by 38 in VN."}, "notes": ["The spectrum is that of independent particles, without local fields or spin–orbit coupling. The free electrons' damping isn't calculated, but taken as 0.1 eV. The transitions between bands are smeared by 0.1 eV, and their lifetimes, which would smooth peaks and dips, are left out.", "A reflectance is a flat surface's at normal incidence, and the colour is that of its mirror reflection in daylight. They and ε are means over polarisations. The film is free-standing and has that mean ε, and the sunlight is AM1.5G. The sphere is far smaller than the wavelength, and a value for a range is a mean over photon energy. The dip is the lowest clear local minimum from 390 to 750 nm, and its place is only rough.", "r²SCAN puts the filled d bands of Au too high, so any transitions from them begin too low, in a true metal by some tenths of an eV.", "The lowest plasmon is taken as the first energy at which ε₁ rises through zero with an ε₂ under 2, or under 5 if that zero is sharp. The strongest peak of energy loss can lie far higher. Over 8 eV ε₁ often grazes zero, so the plasmon can be many eV wide, and another zero could have counted. Its energy hasn't been tested against measurement."], "values": {"unscreened_plasma_energy_of_free_electrons_eV": 5.6, "least_unscreened_plasma_energy_over_polarisations_eV": 4.6, "polarisation_of_plasmon_and_onset": "across c", "lowest_plasmon_eV": 12.63, "interband_onset_eV": null, "reflectance_percent": {"450 nm": 52, "550 nm": 56, "633 nm": 62, "650 nm": 63}, "permittivity_at_633_nm": {"ε1": -8.2, "ε2": 14}, "dip_in_reflectance": {"wavelength_nm": 400, "reflectance_percent": 47}, "interband_ε2": {"0.5 eV": 80, "0.75 eV": 34, "1 eV": 24, "1.25 eV": 19, "1.5 eV": 15, "2 eV": 13, "3 eV": 9.7, "5 eV": 5.0}, "plasmonic_quality_−ε1/ε2_at_633_nm": 0.6, "colour_CIELAB": {"L*": 80, "a*": 2, "b*": 5, "C*": 5}, "sunlight_absorbed_by_an_opaque_piece_percent": 34, "daylight_through_a_10_nm_film_percent": 32, "width_of_hyperbolic_range_eV": 0.0, "absorption_of_a_small_sphere_in_water_um2_per_um3": {"400 to 700 nm": 22, "700 to 1350 nm": 5.7}, "mean_interband_ε2_from_800_to_2500_nm": 29}, "structure": {"cell": {"a": 4.341, "c": 11.004}, "sites": [["Ca", "2g", 0, 0.5, 0.2562], ["Au", "1a", 0, 0, 0], ["Au", "2g", 0, 0.5, 0.6276], ["In", "1b", 0.5, 0.5, 0], ["Al", "1c", 0.5, 0.5, 0.5], ["Al", "1d", 0, 0, 0.5], ["Al", "2g", 0, 0.5, 0.8531]], "relaxed_in": "r²SCAN", "starting_structure": "a calculated one from the Alexandria database"}, "ground_state": {"method": "r²SCAN", "program": "dft", "energy_above_hull_meV_per_atom": 45, "magnetic_order": "none"}, "notes_on_the_results": {"notes": ["The free electrons' plasma energy is 5.60 eV (6.0 across c and 4.6 along c). The plasmon is given for light polarised across c, where the crystal conducts best. With the transitions between bands, the lowest plasmon lies at 12.63 eV, where that polarisation's ε₁ rises through zero and ε₂, with the free electrons' part, is 0.96.", "For light polarised across c, the ε₂ of the transitions between bands is already over 1 at 0.3 eV, the lowest energy that is looked at, so no onset is given. A clear window, in which it stays under 1 just above the plasmon, is looked for only where the plasmon lies under 5 eV.", "At 633 nm, depending on the polarisation, it reflects 60% across c and 67% along c, a contrast of 7 points.", "The absorption of a small sphere of it in water has no strong, clear peak between 0.5 and 5 eV, but rises to 108 μm² per μm³ by 5 eV. The sphere's plasmon needs ε₁ near −3.5 and a small ε₂.", "From 3.39 eV to 3.52 eV, ε₁ is negative for one polarisation and positive for another. But to count as hyperbolic it has to be larger in size than ε₂ in both, and no such range is 0.05 eV wide. Within that stretch it comes nearest at 3.44 eV, where ε is −2.8 + 10i across c and 0.17 + 11i along c."]}, "run_times": {"this_property": ["r²SCAN single point with independent-particle optics (10 atoms, 294 k-points, 147-point k-mesh for the optics, 124 bands, k·p interpolation between the k-points): 85 s on 4 vCPUs (AMD EPYC)."]}}